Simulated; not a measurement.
{"step": "TiCp2* + H* → Ti(Cp)* + CpH*", "abbreviations": {"CpH": "cyclopentadiene, C5H6", "Cp": "cyclopentadienyl, C5H5"}, "face": "C54-TiSi₂(131)", "about": "Part of a network of reactions for the thermal atomic layer deposition of TiSi2 on itself. The slab was cut from the crystal at rev-vdW-DF2's lattice (a = 4.805, b = 8.267, c = 8.541 Å), and is 7.5 Å thick, with its lowest 50% of atoms held and Si and Ti outermost. In rev-vdW-DF2 its surface energy is 10% above that of the lowest face that was tried, (111), at chemical potentials midway between those of the film's equilibria with its two neighbouring solids. In rev-vdW-DF2's tests of this slab with Cl, CO and an adatom, a finer k-mesh than the energies' moved an energy of adsorption by up to 0.01 eV (0.8%), a wider cell (where the site was the same) by 0.008 eV (0.5%), and more held layers by 0.01 eV (0.7%), where the percentages are of those energies' mean size. By rev-vdW-DF2's static energies this ending would take up more Si even at the film's Si-poor limit, so a lone fragment here binds to a face that would probably be partly covered. The film is taken to be this form of the crystal, though it may grow in another, or be amorphous.", "method": "Plane-wave PAW DFT in our DFT code. rev-vdW-DF2 made the structures and vibrations, from starts that learned potentials proposed, and r²SCAN+rVV10, optB88-vdW and RPBE are single points on those structures. optB88-vdW is close kin to rev-vdW-DF2, so their agreement shows little, and RPBE has no dispersion, so it binds large fragments too weakly. A star marks what is adsorbed. Each fragment is alone in its cell on a clean face, where a film that grows is crowded and rough. Energies are electronic, with no zero-point energy unless they say so. The slab is Ti40Si80, with its lowest 60 atoms held, in a cell of 1.84 nm² by 25 Å, with a dipole correction. Its k-mesh is 2×2 shifted for structures and 3×3 for energies, which are extrapolated from a Gaussian smearing of 0.2 eV. Each energy had a search for lower electronic states. rev-vdW-DF2's also tested for a magnet, and the other methods have spin only where it found one. Wavenumbers are with the slab held still, so by the reduced mass the stretch of a bond to one of its atoms is too low, by up to about half where that atom is much the lighter. Reactants and products are each at their lowest found, and apart, from runs that aren't among those timed here. Atoms count as bonded within 1.22 times the sum of their covalent radii plus 0.1 Å, and hollows of different stacking aren't told apart.", "search": "The learned potential PET-MAD began 64 scans, and refined the lowest. Another learned potential climbed from 32 copies of the lowest tops. DFT tried 2 of the lowest paths, and a lower one may exist. Moves between sites and conformers are taken to be faster than the step. One calculator jumped between all these structures, which is the likely cause of any warning on its trajectory's energy.", "known_errors": ["Against 15 barriers of small molecules on Ru, Rh, Ir and NiAl, derived from measurements (three are those of functionals that match molecular beams, one of them RPBE), the mean absolute error was 0.41 eV (46% of the mean size) in rev-vdW-DF2, 0.50 (55%) in r²SCAN+rVV10, 0.35 (39%) in optB88-vdW and 0.16 (18%) in RPBE. On average rev-vdW-DF2 put the 7 from the gas 0.56 eV (77%) too low, the 5 splittings on the surface 0.29 eV (31%) too low and the 3 recombinations 0.28 eV (22%) too high. In rev-vdW-DF2, 29 differences between them of over 0.2 eV (0.87 on average) were 58% off, and 86% had the right sign. So rev-vdW-DF2 missed our pass mark (0.2 eV and 25%, with differences under 50% off and 85% right in sign). RPBE met it. Trends between faces are barely tested. No measured case had a halogen, a precursor or a large ligand, or was on Mo or a silicide.", "In all 26 whole reactions that were checked against tabulated enthalpies (of metal halides, carbonyls and RuO₄), all four methods put the way from the gaseous precursor to the film too far uphill, by a mean 1.6 to 1.9 eV a molecule (47% to 57% of the mean size). Their spread doesn't show this error, and how it's shared among the steps is unknown.", "A random 162 steps were searched again on PET-MAD alone, about three times as hard and from another seed. In rev-vdW-DF2 its top was over 0.1 eV lower (about 14% of a typical barrier) in 24, and that much higher in 11. Only 10 of the lower ones were converged saddles that lead to the products, and those were at most 0.5 eV lower.", "As a test of the program alone, VASP made r²SCAN+rVV10 single points on the same structures for 1099 steps of smaller fragments without spin. Its barriers differed from our DFT code's by a mean 0.004 eV (0.6% of their mean size), and by at most 0.03."], "outcome": "On the lowest proposed path DFT couldn't converge this step's saddle, so the barrier is only an estimate, which may be too high or too low. The top is no stationary point: DFT relaxed it with its reacting coordinates held where PET-MAD's path was highest, and with springs on any other bond within the adsorbate that was about to part. Its distances from the slab were held too, as a first relaxation slid away from that point or was otherwise unsound. ", "reaction_energy_eV": {"rev-vdW-DF2": 0.7, "r²SCAN+rVV10": 0.6, "optB88-vdW": 0.68, "RPBE": 0.41, "range": "0.29 eV, 49% of their mean size (0.10 eV without RPBE)", "signs": "agree"}, "in_rev-vdW-DF2": {"apart": {"TiCp2*": "Ti to 3 Si and 2 Ti; C to 1 Ti (×6); H to 1 Ti", "H*": "H to 2 Ti", "Ti(Cp)*": "Ti to 3 Si and 2 Ti; C to 1 Ti", "CpH*": "C to 1 Ti (×3); C to 1 Si and 1 Ti"}, "at_the_top": {"bonds_to_the_slab_Å": {"Ti1–Si(s)": [2.53, 2.66, 2.67], "Ti1–Ti(s)": [2.76], "C10–Ti(s)": [2.39], "H11–Ti(s)": [2.11], "C18–Ti(s)": [2.23], "C20–Ti(s)": [2.47], "H22–Ti(s)": [2.08]}, "own_bonds_Å": {"Ti1–C2": 2.35, "Ti1–C4": 2.44, "C2–C4": 1.41, "Ti1–C6": 2.42, "C4–C6": 1.42, "Ti1–C8": 2.33, "C6–C8": 1.41, "Ti1–C10": 2.25, "C2–C10": 1.44, "C8–C10": 1.44, "C12–C14": 1.37, "C14–C16": 1.44, "C16–C18": 1.4, "C12–C20": 1.49, "C18–C20": 1.49, "C20–H22": 1.16}, "bader_charge_e": 0.26, "bader_charges_e": {"Ti1": 1.24, "C2": -0.15, "C4": -0.13, "C6": -0.14, "C8": -0.16, "C10": -0.32, "C12": -0.06, "C14": -0.04, "C16": -0.09, "C18": -0.24, "C20": -0.09}, "work_function_eV": {"clean": 4.37, "with_it": 3.79}, "d_band_centre_of_the_bonded_atoms_when_clean_eV": 0.96, "largest_move_of_a_slab_atom_Å": 0.33, "wavenumbers_cm-1": "73i 52 68 69 81 94 101 139 173 182 183 253 297 304 337 413 531 580 598 679 723 756 767 782 792 811 824 827 831 858 889 894 929 933 969 970 1014 1018 1029 1030 1039 1056 1078 1104 1206 1218 1243 1312 1345 1357 1358 1403 1407 1408 1475 2212 2718 2958 2968 3113 3115 3119 3122 3130 3134 3138"}}, "notes": ["Whatever has over nine atoms other than H is in a wider cell than the rest. Each energy is taken against its own cell's clean slab."], "doubts": ["Some of these results are doubtful; see the notes after them."], "notes_on_the_results": {"doubts": ["TiCp2* has a ring that lies on the slab, and holds its Ti by only one carbon, so it's well on the way to splitting."]}, "run_times": ["a search for a fragment's poses with the learned potential PET-MAD (141 atoms): 1,893 s on 16 vCPUs (Intel Xeon).", "a search for a step's saddles with the learned potential PET-MAD (142 atoms): 6,126 s on 16 vCPUs (AMD EPYC).", "rev-vdW-DF2 search for a saddle and its ends in our DFT code, with the learned potential PET-MAD choosing the steps (142 atoms): 3,007 s on 16 vCPUs (Intel Xeon).", "rev-vdW-DF2 relaxation of a slab in our DFT code (120 atoms): 102 s on 16 vCPUs (AMD EPYC).", "rev-vdW-DF2 single point on a slab in our DFT code, with a search for lower electronic states, 3 runs (120 to 142 atoms): 82 to 552 s each on 16 vCPUs (AMD EPYC, Intel Xeon).", "r²SCAN+rVV10 single point on a slab in our DFT code, with a search for lower electronic states, 2 runs (120 to 142 atoms): 370 to 649 s each on 16 vCPUs (AMD EPYC, Intel Xeon).", "optB88-vdW single point on a slab in our DFT code, with a search for lower electronic states, 2 runs (120 to 142 atoms): 130 to 191 s each on 16 vCPUs (AMD EPYC, Intel Xeon).", "RPBE single point on a slab in our DFT code, with a search for lower electronic states, 2 runs (120 to 142 atoms): 67 to 73 s each on 16 vCPUs (AMD EPYC).", "searches for saddles and their ends with a learned potential, and not DFT (142 atoms): 48 s on one shared H100.", "rev-vdW-DF2 relaxation of a held top in our DFT code, with the learned potential PET-MAD choosing the steps (142 atoms): 137 s on 16 vCPUs (AMD EPYC).", "rev-vdW-DF2 force constants of an adsorbate by finite differences in our DFT code, 4 runs (142 atoms): 1,261 to 1,964 s each on 16 vCPUs (AMD EPYC, Intel Xeon)."]}